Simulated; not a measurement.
{"formula": "Ti4Ge(PO4)6", "space_group": "R3", "property": "band gap", "method": {"name": "HSE06, without phonons or spin–orbit coupling, but for the values that name the coupling", "program": "dft", "known_error": "In our tests on 35 oxides of early transition metals to which it gave over 4 eV, HSE06's gap was always wider than the measured one, mostly an edge of absorption, by 1.0 eV on average."}, "notes": ["HSE06's band edges were sought on its k-mesh, at points where the ground state's bands lie at or near their edges, and where its own levels pointed to a narrower gap. So a place that symmetry doesn't fix is usually taken from those bands, and is only rough.", "Coordinates of k are in the reciprocal axes of the conventional cell."], "values": {"band_gap_eV": 4.28, "gap_type": "indirect", "valence_top_at": "zone-boundary point k = (0, 0, 1.5)", "conduction_bottom_at": "near k = (0.6, −0.39, 0.62)", "least_direct_gap_eV": 4.34, "least_direct_gap_at": "zone-boundary point k = (0, 0, 1.5)", "band_gap_with_spin_orbit_eV": 4.28}, "structure": {"cell": {"a": 8.335, "c": 22.823}, "sites": [["Ti", "3a", 0, 0, 0], ["Ti", "3a", 0, 0, 0.1979], ["Ti", "3a", 0, 0, 0.4905], ["Ti", "3a", 0, 0, 0.6987], ["Ge", "3a", 0, 0, 0.8712], ["P", "9b", 0.0067, 0.2851, 0.5917], ["P", "9b", 0.0475, 0.6678, 0.7634], ["O", "9b", -0.0115, 0.8092, 0.7495], ["O", "9b", 0.0286, 0.8264, 0.0396], ["O", "9b", 0.063, 0.2171, 0.2443], ["O", "9b", 0.0785, 0.2176, 0.5417], ["O", "9b", 0.1423, 0.4732, 0.3162], ["O", "9b", 0.1556, 0.4973, 0.599], ["O", "9b", 0.1868, 0.7355, 0.1115], ["O", "9b", 0.1907, 0.7399, 0.8125]], "relaxed_in": "r²SCAN+U (U = 1.4 eV on Ti)", "starting_structure": "a guess, made by putting other elements into another crystal's structure, and relaxing or resizing it with learned potentials"}, "ground_state": {"method": "r²SCAN+U", "program": "dft", "energy_above_hull_meV_per_atom": 0, "band_gap_eV": 3.32, "magnetic_order": "none"}, "notes_on_the_results": {"notes": ["Spin–orbit coupling doesn't change the gap in r²SCAN on this structure, and so is taken not to change HSE06's."]}, "run_times": {"this_property": ["HSE06 single point with band energies (35 atoms, 16 k-points, bands at 3 k-points): 2.3 min on 16 vCPUs (Intel Xeon).", "r²SCAN single point (35 atoms, 25 k-points): 28 s on 4 vCPUs (Intel Xeon).", "r²SCAN single point (35 atoms, 98 k-points): 17 s on 16 vCPUs (Intel Xeon).", "r²SCAN single point with band energies, 3 runs (35 atoms, 25 k-points): from 22 s (bands at 7 k-points) to 43 s (bands at 44 k-points) on 16 vCPUs, summing to 1.7 min.", "r²SCAN+SOC single point with band energies (35 atoms, 25 k-points, with a search for the band edges): 40 min on 16 vCPUs (AMD EPYC).", "Together these used 12 vCPU-hours.", "Of these, the runs added for a hybrid functional used 37 vCPU-minutes.", "Of these, the runs added for a study of the band edges with spin–orbit coupling used 11 vCPU-hours."]}}